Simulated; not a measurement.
{"formula": "ZnSe", "space_group": "F-43m", "property": "the band gap in LAK, TASK, mTASK or HLE17, semilocal stand-ins for a hybrid", "method": {"name": "a meta-GGA made for gaps, starting from the crystal as relaxed in r²SCAN", "program": "VASP 6.6.1", "settings": {"functional": "LAK"}, "run_in": "LAK", "in_general": "Each meta-GGA is self-consistent on the ground state's structure and magnetic order, without spin–orbit coupling. In our tests against measured gaps, mean errors for s–p semiconductors and wide-gap insulators were: TASK +0.1 and −0.5 eV, mTASK +0.4 and +0.5, LAK −0.2 and −2.4, HLE17 −0.3 and −1.7, and r²SCAN −0.6 and −2.5. All were low for oxides with empty d shells, and TASK averaged −0.7 in oxides and fluorides. VASP gives the levels, and our own scripts find the band edges. Any check in GPAW calls Libxc through a wrapper of our own for LAK and HLE17, and makes some of its PAW files afresh."}, "values": {"band_gap_in_LAK_in_eV": 2.32, "excess_of_the_least_direct_gap_over_the_band_gap_in_LAK_in_eV": 0}, "structure": {"cell": {"a": 5.666}, "sites": [["Zn", "4a", 0, 0, 0], ["Se", "4c", 0.25, 0.25, 0.25]], "relaxed_in": "r²SCAN", "starting_structure": "a measured one from the Crystallography Open Database"}, "notes_on_the_results": {"notes": ["Band gap in LAK, by VASP, on the structure that r²SCAN gave: 2.32 eV, direct, at Γ.", "Band gap in r²SCAN itself, by our DFT code in the ground state: 1.86 eV, direct, at Γ."]}, "run_times": {"this_calculation": ["VASP, LAK ground state and band-edge search (2 atoms, 6×6×6 k-mesh): 21 s on 16 vCPUs (AMD EPYC)."]}}